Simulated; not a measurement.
{"formula": "TlIn2AcI6", "space_group": "R3", "property": "relaxed structure and formation energy", "method": {"name": "r²SCAN+rVV10", "program": "our DFT code", "known_error": "On compounds with a large volume per atom in our tests, it missed measured formation enthalpies by 0.06 eV per atom and volumes by 1.7% on average."}, "notes": ["The values with spin–orbit coupling rest on a further run, with no atom moved. All the others leave it out. In our tests on six compounds, our DFT code and VASP differed by 0.01 eV per atom on average in the coupling's effect on the formation energy.", "The hull is built from a list of measured and predicted phases of these elements, in the same method. Most of those were relaxed by a learned potential and then loosely by DFT, which in a few left the potential's cell as it was.", "Without spin–orbit coupling, which lowers free atoms of Tl, Pb, Bi and Po, the cohesive energy is too high.", "A label such as In1 counts that element's sites, in the structure's order.", "The formation energy is relative to hcp Tl, fcc In, fcc Ac and solid I₂.", "Our list of phases has no other structure of this formula, so none was compared.", "Actinium has no stable isotope, so this crystal is radioactive.", "Without spin–orbit coupling, the gap in r²SCAN+rVV10 of a halide of Tl or Pb is typically about 10% too narrow.", "With spin–orbit coupling a gap in r²SCAN+rVV10 is usually too narrow, so it needn't be nearer the real one than the gap without."], "caution": "Some of these results are doubtful; see the notes after them.", "values": {"formation_energy_eV_per_atom": -1.0, "energy_above_hull_meV_per_atom": 91, "cohesive_energy_eV_per_atom": 3.02, "band_gap_eV": 2.78, "gap_is_direct": false, "least_direct_gap_eV": 3.01, "density_g_per_cm3": 4.98, "volume_Å3_per_atom": 47.45, "magnetic_order": "none", "formation_energy_with_spin_orbit_eV_per_atom": -0.968, "band_gap_with_spin_orbit_eV": 2.51, "least_direct_gap_with_spin_orbit_eV": 2.69, "dimensions_of_bonding": 3, "is_polar": true, "nearest_neighbours_Å": {"Ac–I": 3.25, "In–I": 3.43, "Tl–I": 3.43}, "neighbours": {"Tl": "6 I (3 at 3.43 and 3 at 3.50 Å) [TlI₆ octahedron, angles 80 to 110°]", "In1": "6 I (3 at 3.44 and 3 at 3.45 Å) [InI₆ octahedron, angles 79 to 101°]", "In2": "6 I (3 at 3.43 and 3 at 3.50 Å) [InI₆ octahedron, angles 79 to 112°]", "Ac": "6 I (3 at 3.25 and 3 at 3.28 Å) [AcI₆ octahedron, angles 83 to 97°]", "I1": "1 Ac at 3.25 Å, 2 In at 3.45 and 3.50 Å and 1 Tl at 3.50 Å", "I2": "1 Ac at 3.28 Å, 2 In at 3.43 and 3.44 Å and 1 Tl at 3.43 Å"}, "lowest_mixture_of_other_formulas": [{"formula": "AcI3", "space_group": "P6_3/m", "share_of_atoms": 0.4, "formation_energy_eV_per_atom": -1.845, "structure_is_by_analogy": true}, {"formula": "InI", "space_group": "Cmcm", "share_of_atoms": 0.4, "formation_energy_eV_per_atom": -0.522, "structure_is_from": "the Materials Project"}, {"formula": "TlI", "space_group": "Cmcm", "share_of_atoms": 0.2, "formation_energy_eV_per_atom": -0.724, "structure_is_from": "the Materials Project"}], "energy_above_that_mixture_meV_per_atom": 91}, "structure": {"cell": {"a": 8.772, "c": 21.362}, "sites": [["Tl", "3a", 0, 0, 0], ["In", "3a", 0, 0, 0.2086], ["In", "3a", 0, 0, 0.7247], ["Ac", "3a", 0, 0, 0.5161], ["I", "9b", 0.0104, 0.3865, 0.773], ["I", "9b", 0.0557, 0.6823, 0.2818]], "relaxed_in": "r²SCAN+rVV10", "before_relaxation": {"source": "a calculated one from the Alexandria database", "space_group": "R3", "cell": {"a": 8.752, "c": 23.121}, "sites": [["Tl", "3a", 0, 0, 0], ["In", "3a", 0, 0, 0.1958], ["In", "3a", 0, 0, 0.7024], ["Ac", "3a", 0, 0, 0.5074], ["I", "9b", 0.0038, 0.3711, 0.768], ["I", "9b", 0.0449, 0.6693, 0.2653]]}}, "notes_on_the_results": {"notes": ["DFT reaches this structure both by itself and after a learned potential has taken the relaxation's first steps. No distortion of lower symmetry was looked for, except any that an order of spins or orbitals brings, so the crystal may be unstable against one.", "The crystal's relaxation moved far from the starting structure.", "Through its 6 I, Tl shares a face with 1 In, edges with 3 In, and corners with 3 In and 6 Ac. Through its 6 I, In1 shares a face with 1 Tl, edges with 3 Ac, and corners with 3 Tl and 6 In (In–I–In 119 to 137°). Through its 6 I, In2 shares a face with 1 Ac, edges with 3 Tl, and corners with 6 In (In–I–In 119 to 137°) and 3 Ac. Through its 6 I, Ac shares a face with 1 In, edges with 3 In, and corners with 6 Tl and 3 In.", "No moments survive from a start with parallel spins.", "The band gap is indirect, from Γ to the zone-boundary point k = (0, 0, 1.5). The least direct gap lies at the zone-boundary point k = (0, 0, 1.5). Here k is in the reciprocal axes of the conventional cell."]}, "run_times": {"relaxation_and_ground_state": ["The learned potential PET-MAD, first guess at the structure, which DFT may not use (10 atoms): 10 s on 4 vCPUs (Intel Xeon).", "Our DFT code, r²SCAN+rVV10 single point, 3 runs (10 atoms): from 57 s (16 k-points) to 3.8 min (25 k-points, spin-polarised) on 4 vCPUs (Intel Xeon), summing to 8.5 min.", "Our DFT code, r²SCAN+rVV10 relaxation, 3 runs (10 atoms): from 18 s (3×3×3 k-mesh, 2 steps) to 4.3 min (25 k-points, 18 steps) on 16 vCPUs, summing to 5.7 min.", "Our DFT code, r²SCAN+rVV10 relaxation, 2 runs (10 atoms, 16 k-points): 6.0 min (8 steps) and 9.0 min (7 steps) on 4 vCPUs (Intel Xeon).", "Our DFT code, r²SCAN+rVV10 single point with band energies (10 atoms, 3×3×3 k-mesh, bands at 43 k-points): 43 s on 16 vCPUs (Intel Xeon).", "Our DFT code, r²SCAN+rVV10 single point with band energies (10 atoms, 3×3×3 k-mesh, bands at 14 k-points): 94 s on 4 vCPUs (Intel Xeon).", "Our DFT code, r²SCAN+rVV10+SOC single point with band energies, 2 runs (10 atoms, 16 k-points): 85 s (bands at 9 k-points) and 17 min (with a search for the band edges over many further k-points) on 16 vCPUs (Intel Xeon).", "Together these used 8.4 vCPU-hours."]}}